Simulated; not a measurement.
{"material": "amorphous Ba₂Y₂O₅ on InP", "family": "amorphous insulators on silicon, germanium and other cubic channels", "design": {"channel": "InP", "host": "Y", "guest": "Ba", "share": 0.5, "nitrogen": 0}, "what": "one periodic stack of amorphous Ba₂Y₂O₅ and InP(001), with two interfaces", "formula": "Ba28In48Y28O82P40", "method": "A stack is periodic, with two abrupt interfaces on InP(001), and has no native oxide, interlayer, hydrogen or fixed charge. Both of the channel's faces end in In. The insulator has just enough extra anions to take the electrons of the faces' cut bonds. The insulator was melted and quenched between the faces by the learned potential PET-MAD, with every mass set to 25 u, under restraints that keep the channel whole, its back bonds free of anions, the anions apart and the film unpolarised. Then r²SCAN relaxed it for up to about eight steps at one k-point, with the channel's inner planes held, and lined up the two sides by the potentials at their atoms. The insulator's edges are medians over 6 cells of the glass alone, which PET-MAD quenched and r²SCAN relaxed. They are from PBE0 with 1/ε∞ of exact exchange, in one snapshot of PET-MAD's zero-point and 300 K vibrations. The channel's edges are HSE06's at r²SCAN's lattice, with the valence edge raised as spin–orbit coupling raises r²SCAN's. The code is our DFT code, but for the channel's lattice and spin–orbit shift and the glass's ε∞, which are VASP's.", "check_against_measurements": {"summary": "This method failed its check, against internal photoemission from one group on 12 channels and photoemission from seven groups on silicon. Between channels, a change in the insulator's conduction edge over the channel's valence edge was 0.68 eV off (root mean square), where 0.5 was allowed and predicting no change gives 0.70. A change of insulator was 0.69 eV off for electrons, against 0.64, and 0.87 for holes, against 0.92. Without silica, both were about twice as far off as predicting no change. Against internal photoemission, the conduction edges of insulators other than silica lay 0.5 eV too low on silicon, on average, and 0.5 eV too high on germanium. Barriers for holes were 0.7 eV too high on average, and Al₂O₃'s and HfO₂'s on silicon 0.9 to 2.3 eV too high. Nine of the alloy channels weren't compared, SiGe among them. The channel's gap, which the barrier for electrons subtracts, is unchecked, as are the density, the permittivity and the bonds.", "properties": {}}, "caveats": ["The potential feels no long-range field, and it sets where the ions near the interface end up, and so the interface's dipole. Melting eight pairs again in r²SCAN moved their mean barriers by up to 0.7 eV, and the standard errors leave that out.", "A stack has a gap if r²SCAN gives it over 0.3 eV at its one k-point. The others are averaged in, and the mean is unsound if they are the majority.", "By our own rule, a cell is partly crystallised if its cations' strongest Bragg peak is over half a perfect crystal's. Glassy ones have 0.15 to 0.4 of it, and some lie between.", "The hybrid's gaps of these glasses can miss those of real films by about 2 eV either way. Silica's is 9.9 eV against a measured 8.9 (Afanas'ev and Stesmans, 2000)."], "this_stack": {"electron_barrier_ev": 1.449, "hole_barrier_ev": 1.735, "r2scan_gap_at_one_k_point_ev": 1.69}, "mean_of_all_stacks": {"electron_barrier_ev": 1.801, "hole_barrier_ev": 1.383, "percent_with_a_gap": 100.0}, "partly_crystallised": false, "strongest_bragg_peak_of_the_cations": 0.23, "mean_atom_of_the_channel_faces": {"bonds_to_insulator_anions": 2.25, "bonds_to_insulator_cations": 0.062, "bonds_along_the_face": 0.0, "share_with_under_four_bonds": 0.0}, "largest_force_left_ev_angstrom": 0.313, "quench_ps": 13.8, "structure_from_learned_potential": {"lattice_angstrom": [[11.81, 0.0, 0.0], [0.0, 11.81, 0.0], [0.0, 0.0, 37.082]], "sites_fractional": [["In", 0.9909, 0.9827, 0.3922], ["In", 0.2053, 0.2318, 0.3984], ["In", 0.966, 0.4926, 0.4041], ["In", 0.2635, 0.7553, 0.3936], ["In", 0.4926, 0.9919, 0.3944], ["In", 0.7739, 0.2585, 0.401], ["In", 0.522, 0.5331, 0.3983], ["In", 0.7465, 0.7724, 0.4116], ["P", 0.1136, 0.3844, 0.3614], ["P", 0.368, 0.1318, 0.361], ["P", 0.127, 0.8666, 0.3553], ["P", 0.3777, 0.62, 0.3563], ["P", 0.6283, 0.3749, 0.3637], ["P", 0.8718, 0.1232, 0.3571], ["P", 0.6334, 0.876, 0.36], ["P", 0.8578, 0.6302, 0.3638], ["In", 0.0001, 0.2514, 0.319], ["In", 0.251, 0.001, 0.3181], ["In", 0.991, 0.74, 0.3198], ["In", 0.2458, 0.4949, 0.3187], ["In", 0.5014, 0.253, 0.3203], ["In", 0.7492, 0.0, 0.3177], ["In", 0.5035, 0.7527, 0.3187], ["In", 0.7499, 0.5009, 0.3201], ["P", 0.125, 0.125, 0.2787], ["P", 0.375, 0.375, 0.2787], ["P", 0.125, 0.625, 0.2787], ["P", 0.375, 0.875, 0.2787], ["P", 0.625, 0.125, 0.2787], ["P", 0.875, 0.375, 0.2787], ["P", 0.625, 0.625, 0.2787], ["P", 0.875, 0.875, 0.2787], ["In", 0.0, 0.0, 0.2389], ["In", 0.25, 0.25, 0.2389], ["In", 0.0, 0.5, 0.2389], ["In", 0.25, 0.75, 0.2389], ["In", 0.5, 0.0, 0.2389], ["In", 0.75, 0.25, 0.2389], ["In", 0.5, 0.5, 0.2389], ["In", 0.75, 0.75, 0.2389], ["P", 0.125, 0.375, 0.199], ["P", 0.375, 0.125, 0.199], ["P", 0.125, 0.875, 0.199], ["P", 0.375, 0.625, 0.199], ["P", 0.625, 0.375, 0.199], ["P", 0.875, 0.125, 0.199], ["P", 0.625, 0.875, 0.199], ["P", 0.875, 0.625, 0.199], ["In", 0.0, 0.25, 0.1592], ["In", 0.25, 0.0, 0.1592], ["In", 0.0, 0.75, 0.1592], ["In", 0.25, 0.5, 0.1592], ["In", 0.5, 0.25, 0.1592], ["In", 0.75, 0.0, 0.1592], ["In", 0.5, 0.75, 0.1592], ["In", 0.75, 0.5, 0.1592], ["P", 0.125, 0.125, 0.1194], ["P", 0.375, 0.375, 0.1194], ["P", 0.125, 0.625, 0.1194], ["P", 0.375, 0.875, 0.1194], ["P", 0.625, 0.125, 0.1194], ["P", 0.875, 0.375, 0.1194], ["P", 0.625, 0.625, 0.1194], ["P", 0.875, 0.875, 0.1194], ["In", 0.0057, 0.9906, 0.0783], ["In", 0.2587, 0.2394, 0.0797], ["In", 0.9998, 0.4976, 0.0812], ["In", 0.248, 0.7558, 0.0797], ["In", 0.4993, 0.003, 0.0772], ["In", 0.7458, 0.2573, 0.0796], ["In", 0.503, 0.4975, 0.0804], ["In", 0.7478, 0.7575, 0.0785], ["P", 0.1365, 0.3751, 0.0437], ["P", 0.3704, 0.1169, 0.0336], ["P", 0.1336, 0.8728, 0.0328], ["P", 0.381, 0.6318, 0.0441], ["P", 0.6155, 0.3727, 0.0372], ["P", 0.8804, 0.1299, 0.0436], ["P", 0.6368, 0.8962, 0.0346], ["P", 0.8707, 0.6185, 0.0406], ["In", 0.024, 0.2398, 0.0073], ["In", 0.27, 0.9839, 0.9842], ["In", 0.0412, 0.6973, 0.0061], ["In", 0.2728, 0.4928, 0.0063], ["In", 0.4787, 0.2553, 0.992], ["In", 0.7405, 0.0714, 0.9958], ["In", 0.4994, 0.7556, 0.0037], ["In", 0.7162, 0.5242, 0.0005], ["Y", 0.3819, 0.8333, 0.7379], ["O", 0.3027, 0.3426, 0.8825], ["O", 0.2573, 0.0011, 0.8241], ["Y", 0.9653, 0.1504, 0.9313], ["O", 0.7328, 0.1685, 0.4463], ["O", 0.7261, 0.3084, 0.5759], ["O", 0.1612, 0.0407, 0.6349], ["Ba", 0.2609, 0.0088, 0.4565], ["O", 0.7885, 0.2903, 0.7096], ["Y", 0.9224, 0.3903, 0.6803], ["O", 0.6857, 0.8337, 0.4664], ["Y", 0.3978, 0.6284, 0.845], ["Ba", 0.9727, 0.1765, 0.4716], ["O", 0.0781, 0.1172, 0.8847], ["O", 0.1943, 0.8808, 0.7457], ["O", 0.0575, 0.8288, 0.867], ["Ba", 0.2277, 0.3412, 0.6963], ["O", 0.9656, 0.7607, 0.5131], ["O", 0.4029, 0.4238, 0.9775], ["Y", 0.4388, 0.0284, 0.8169], ["O", 0.4536, 0.4738, 0.4453], ["Ba", 0.1083, 0.229, 0.5945], ["Ba", 0.2332, 0.514, 0.4649], ["O", 0.03, 0.4502, 0.5794], ["O", 0.3439, 0.8938, 0.6788], ["O", 0.5715, 0.0907, 0.6794], ["Ba", 0.9149, 0.6455, 0.842], ["O", 0.0502, 0.6172, 0.7761], ["Ba", 0.187, 0.7609, 0.8081], ["Y", 0.3, 0.7163, 0.5486], ["O", 0.8295, 0.5992, 0.5647], ["O", 0.0826, 0.9396, 0.4749], ["Y", 0.0842, 0.4374, 0.7817], ["O", 0.0981, 0.1017, 0.4166], ["O", 0.9529, 0.9269, 0.5889], ["O", 0.5085, 0.357, 0.5148], ["Ba", 0.4844, 0.1894, 0.7345], ["Y", 0.6517, 0.6, 0.91], ["Ba", 0.7758, 0.941, 0.8683], ["Y", 0.5725, 0.2421, 0.5536], ["Ba", 0.7983, 0.807, 0.9639], ["O", 0.213, 0.7316, 0.4455], ["O", 0.7942, 0.0132, 0.7301], ["O", 0.2443, 0.3732, 0.6261], ["Y", 0.6522, 0.9406, 0.7], ["Ba", 0.8644, 0.7108, 0.6363], ["O", 0.3118, 0.7897, 0.871], ["Ba", 0.6697, 0.3904, 0.8373], ["Ba", 0.7684, 0.7934, 0.5326], ["O", 0.8067, 0.4938, 0.6472], ["Ba", 0.3884, 0.0878, 0.6418], ["O", 0.7843, 0.4907, 0.9479], ["O", 0.8976, 0.3497, 0.4267], ["O", 0.843, 0.2246, 0.8904], ["O", 0.0264, 0.5774, 0.4478], ["Y", 0.1777, 0.9848, 0.6935], ["Ba", 0.4725, 0.8714, 0.9086], ["Y", 0.432, 0.4084, 0.9186], ["Ba", 0.448, 0.5271, 0.7447], ["O", 0.1503, 0.2911, 0.8231], ["O", 0.6217, 0.6543, 0.9765], ["O", 0.4508, 0.7207, 0.5083], ["O", 0.6869, 0.7833, 0.9087], ["Y", 0.8489, 0.4309, 0.5942], ["O", 0.8462, 0.9882, 0.5109], ["Y", 0.9846, 0.4844, 0.9467], ["O", 0.0477, 0.8489, 0.6692], ["Ba", 0.1814, 0.1303, 0.7735], ["O", 0.7174, 0.5747, 0.857], ["O", 0.2688, 0.2476, 0.4494], ["Y", 0.1788, 0.9574, 0.8739], ["Y", 0.1112, 0.871, 0.6116], ["O", 0.9674, 0.411, 0.8315], ["Ba", 0.4447, 0.7274, 0.6575], ["O", 0.3849, 0.848, 0.9735], ["O", 0.4668, 0.5911, 0.9001], ["Y", 0.7402, 0.3048, 0.9347], ["Y", 0.0317, 0.9441, 0.5302], ["Ba", 0.4801, 0.261, 0.4548], ["O", 0.6035, 0.6637, 0.427], ["O", 0.6089, 0.3888, 0.9045], ["O", 0.6401, 0.1918, 0.9711], ["O", 0.0289, 0.0798, 0.7187], ["O", 0.2601, 0.0043, 0.9271], ["O", 0.0255, 0.1321, 0.5372], ["Ba", 0.1625, 0.7145, 0.9191], ["Y", 0.2311, 0.202, 0.9227], ["O", 0.9248, 0.2747, 0.6338], ["Y", 0.8941, 0.182, 0.7421], ["O", 0.4852, 0.2342, 0.6033], ["O", 0.5595, 0.7875, 0.7186], ["O", 0.9389, 0.1268, 0.798], ["O", 0.1886, 0.5987, 0.5258], ["Ba", 0.826, 0.104, 0.5673], ["O", 0.4058, 0.7241, 0.7913], ["O", 0.0367, 0.5574, 0.8975], ["O", 0.1369, 0.5661, 0.9792], ["O", 0.3996, 0.229, 0.9423], ["O", 0.9078, 0.2965, 0.9668], ["O", 0.2883, 0.1356, 0.7088], ["O", 0.9057, 0.8529, 0.4208], ["O", 0.1179, 0.141, 0.9707], ["O", 0.3208, 0.6343, 0.6026], ["O", 0.57, 0.9477, 0.8475], ["Ba", 0.6202, 0.8014, 0.7916], ["O", 0.8175, 0.8291, 0.8129], ["O", 0.0689, 0.5113, 0.6694], ["O", 0.3881, 0.8617, 0.4139], ["O", 0.967, 0.6916, 0.9562], ["O", 0.06, 0.6884, 0.5988], ["O", 0.1977, 0.8692, 0.5573], ["O", 0.3322, 0.6614, 0.7098], ["O", 0.0886, 0.3343, 0.9212], ["Ba", 0.4354, 0.4312, 0.6207], ["Y", 0.0126, 0.6149, 0.5474], ["Y", 0.9785, 0.2264, 0.8438], ["Ba", 0.1202, 0.6803, 0.7114], ["Ba", 0.6538, 0.2807, 0.6577], ["Y", 0.5042, 0.8012, 0.4583], ["O", 0.7468, 0.8805, 0.6551], ["O", 0.2395, 0.5391, 0.8378], ["Ba", 0.5803, 0.5373, 0.4965], ["Y", 0.1302, 0.4269, 0.8703], ["O", 0.838, 0.0254, 0.9508], ["O", 0.2695, 0.4, 0.7644], ["Y", 0.6916, 0.0251, 0.4786], ["Y", 0.1517, 0.5315, 0.6174], ["Y", 0.0323, 0.7649, 0.4578], ["O", 0.6299, 0.0877, 0.5295], ["O", 0.4637, 0.3764, 0.6877], ["O", 0.5143, 0.004, 0.4515], ["O", 0.4786, 0.4767, 0.8175], ["Ba", 0.909, 0.0275, 0.6602], ["O", 0.4826, 0.9755, 0.7638], ["Ba", 0.9419, 0.9106, 0.767], ["O", 0.0159, 0.3382, 0.7363], ["O", 0.4371, 0.2067, 0.8048], ["Y", 0.338, 0.3542, 0.8194]]}, "structure_after_r2scan": {"lattice_angstrom": [[11.81, 0.0, 0.0], [0.0, 11.81, 0.0], [0.0, 0.0, 37.082]], "sites_fractional": [["In", 0.0131, 0.9763, 0.4086], ["In", 0.2015, 0.2329, 0.3984], ["In", 0.9639, 0.494, 0.4087], ["In", 0.2619, 0.7532, 0.3907], ["In", 0.4725, 0.9845, 0.3971], ["In", 0.7721, 0.2506, 0.3967], ["In", 0.5239, 0.5404, 0.3968], ["In", 0.7403, 0.7748, 0.4106], ["P", 0.1098, 0.3882, 0.3622], ["P", 0.3622, 0.1303, 0.3609], ["P", 0.1232, 0.8767, 0.3576], ["P", 0.3822, 0.6223, 0.3536], ["P", 0.6273, 0.376, 0.362], ["P", 0.8867, 0.1098, 0.3611], ["P", 0.6258, 0.8834, 0.361], ["P", 0.8603, 0.6313, 0.3651], ["In", 0.9975, 0.2484, 0.3207], ["In", 0.2484, 0.9997, 0.3182], ["In", 0.9932, 0.7447, 0.3215], ["In", 0.2451, 0.4945, 0.3191], ["In", 0.4998, 0.2519, 0.3202], ["In", 0.7537, 0.0034, 0.3196], ["In", 0.5073, 0.7563, 0.3182], ["In", 0.7534, 0.5018, 0.3206], ["P", 0.125, 0.125, 0.2787], ["P", 0.375, 0.375, 0.2787], ["P", 0.125, 0.625, 0.2787], ["P", 0.375, 0.875, 0.2787], ["P", 0.625, 0.125, 0.2787], ["P", 0.875, 0.375, 0.2787], ["P", 0.625, 0.625, 0.2787], ["P", 0.875, 0.875, 0.2787], ["In", 0.0, 0.0, 0.2389], ["In", 0.25, 0.25, 0.2389], ["In", 0.0, 0.5, 0.2389], ["In", 0.25, 0.75, 0.2389], ["In", 0.5, 0.0, 0.2389], ["In", 0.75, 0.25, 0.2389], ["In", 0.5, 0.5, 0.2389], ["In", 0.75, 0.75, 0.2389], ["P", 0.125, 0.375, 0.199], ["P", 0.375, 0.125, 0.199], ["P", 0.125, 0.875, 0.199], ["P", 0.375, 0.625, 0.199], ["P", 0.625, 0.375, 0.199], ["P", 0.875, 0.125, 0.199], ["P", 0.625, 0.875, 0.199], ["P", 0.875, 0.625, 0.199], ["In", 0.0, 0.25, 0.1592], ["In", 0.25, 0.0, 0.1592], ["In", 0.0, 0.75, 0.1592], ["In", 0.25, 0.5, 0.1592], ["In", 0.5, 0.25, 0.1592], ["In", 0.75, 0.0, 0.1592], ["In", 0.5, 0.75, 0.1592], ["In", 0.75, 0.5, 0.1592], ["P", 0.125, 0.125, 0.1194], ["P", 0.375, 0.375, 0.1194], ["P", 0.125, 0.625, 0.1194], ["P", 0.375, 0.875, 0.1194], ["P", 0.625, 0.125, 0.1194], ["P", 0.875, 0.375, 0.1194], ["P", 0.625, 0.625, 0.1194], ["P", 0.875, 0.875, 0.1194], ["In", 0.0055, 0.9901, 0.0775], ["In", 0.2582, 0.239, 0.0787], ["In", 0.0, 0.4965, 0.0803], ["In", 0.2479, 0.7554, 0.0788], ["In", 0.4985, 0.003, 0.0764], ["In", 0.7455, 0.2575, 0.0789], ["In", 0.5031, 0.4973, 0.0797], ["In", 0.7491, 0.7564, 0.078], ["P", 0.135, 0.3729, 0.0417], ["P", 0.3671, 0.1139, 0.032], ["P", 0.1323, 0.8696, 0.031], ["P", 0.38, 0.6302, 0.0426], ["P", 0.6126, 0.3708, 0.0359], ["P", 0.8801, 0.1297, 0.0426], ["P", 0.6369, 0.8947, 0.0338], ["P", 0.8703, 0.6164, 0.0392], ["In", 0.0238, 0.2347, 0.0045], ["In", 0.2662, 0.9802, 0.981], ["In", 0.0394, 0.6932, 0.0028], ["In", 0.2715, 0.4916, 0.0041], ["In", 0.4739, 0.2529, 0.9899], ["In", 0.7389, 0.0693, 0.995], ["In", 0.4985, 0.7553, 0.0021], ["In", 0.7142, 0.5229, 0.9991], ["Y", 0.3721, 0.8209, 0.7308], ["O", 0.2969, 0.3294, 0.8784], ["O", 0.239, 0.9851, 0.8185], ["Y", 0.9605, 0.1463, 0.9279], ["O", 0.7146, 0.1772, 0.4439], ["O", 0.7272, 0.2937, 0.5616], ["O", 0.154, 0.0235, 0.6262], ["Ba", 0.2528, 0.057, 0.4724], ["O", 0.7963, 0.2598, 0.6958], ["Y", 0.9193, 0.3685, 0.668], ["O", 0.6856, 0.8385, 0.4678], ["Y", 0.3917, 0.6153, 0.8407], ["Ba", 0.9532, 0.2186, 0.475], ["O", 0.068, 0.1069, 0.8807], ["O", 0.1842, 0.8628, 0.7376], ["O", 0.0492, 0.8167, 0.8617], ["Ba", 0.2219, 0.3279, 0.6895], ["O", 0.9617, 0.7601, 0.5069], ["O", 0.3996, 0.4214, 0.9743], ["Y", 0.4213, 0.0121, 0.8131], ["O", 0.4586, 0.477, 0.4431], ["Ba", 0.1142, 0.2105, 0.5845], ["Ba", 0.2425, 0.4869, 0.4625], ["O", 0.0201, 0.4327, 0.566], ["O", 0.339, 0.8812, 0.6726], ["O", 0.566, 0.0738, 0.6723], ["Ba", 0.9072, 0.6331, 0.8372], ["O", 0.0429, 0.6012, 0.77], ["Ba", 0.1802, 0.7471, 0.8023], ["Y", 0.2918, 0.7062, 0.5431], ["O", 0.8166, 0.5833, 0.5536], ["O", 0.0924, 0.9136, 0.4598], ["Y", 0.0724, 0.4212, 0.7758], ["O", 0.0876, 0.1282, 0.4256], ["O", 0.9486, 0.9236, 0.5751], ["O", 0.5053, 0.3438, 0.5083], ["Ba", 0.4717, 0.1655, 0.7282], ["Y", 0.645, 0.5907, 0.9084], ["Ba", 0.7643, 0.9263, 0.8635], ["Y", 0.567, 0.2256, 0.5461], ["Ba", 0.7941, 0.8033, 0.9607], ["O", 0.1805, 0.6667, 0.4298], ["O", 0.7876, 0.9952, 0.7236], ["O", 0.2297, 0.3625, 0.6184], ["Y", 0.6508, 0.9232, 0.6909], ["Ba", 0.8677, 0.6833, 0.6308], ["O", 0.3052, 0.779, 0.8652], ["Ba", 0.6634, 0.3815, 0.8362], ["Ba", 0.7762, 0.7962, 0.5339], ["O", 0.7935, 0.4652, 0.6377], ["Ba", 0.3837, 0.0708, 0.6343], ["O", 0.7801, 0.4858, 0.9465], ["O", 0.8812, 0.353, 0.4244], ["O", 0.8379, 0.2221, 0.8878], ["O", 0.9952, 0.5491, 0.4621], ["Y", 0.1704, 0.9669, 0.6852], ["Ba", 0.4639, 0.8542, 0.9047], ["Y", 0.4246, 0.3997, 0.9154], ["Ba", 0.4319, 0.5158, 0.7416], ["O", 0.14, 0.2799, 0.819], ["O", 0.6192, 0.6518, 0.9745], ["O", 0.4469, 0.7106, 0.5073], ["O", 0.6798, 0.7746, 0.9057], ["Y", 0.8419, 0.4153, 0.5834], ["O", 0.8633, 0.0231, 0.5022], ["Y", 0.981, 0.4764, 0.9442], ["O", 0.0405, 0.8326, 0.6588], ["Ba", 0.174, 0.1174, 0.7669], ["O", 0.712, 0.564, 0.8557], ["O", 0.2795, 0.2624, 0.4468], ["Y", 0.1676, 0.9472, 0.8696], ["Y", 0.0995, 0.8581, 0.6004], ["O", 0.957, 0.3989, 0.8265], ["Ba", 0.432, 0.7114, 0.6512], ["O", 0.3867, 0.8485, 0.9711], ["O", 0.46, 0.5826, 0.8963], ["Y", 0.737, 0.2998, 0.9334], ["Y", 0.0319, 0.9409, 0.5174], ["Ba", 0.4959, 0.2653, 0.4446], ["O", 0.6041, 0.6673, 0.4275], ["O", 0.6029, 0.3824, 0.9036], ["O", 0.638, 0.1915, 0.9708], ["O", 0.0229, 0.0619, 0.7113], ["O", 0.2531, 0.995, 0.9231], ["O", 0.0937, 0.1175, 0.5201], ["Ba", 0.1552, 0.7016, 0.9133], ["Y", 0.2262, 0.1923, 0.9193], ["O", 0.9207, 0.2577, 0.6197], ["Y", 0.892, 0.1661, 0.7342], ["O", 0.4842, 0.2267, 0.5966], ["O", 0.5518, 0.7789, 0.7122], ["O", 0.9332, 0.1192, 0.7915], ["O", 0.1854, 0.585, 0.5209], ["Ba", 0.8184, 0.0953, 0.5663], ["O", 0.3986, 0.7056, 0.7855], ["O", 0.0275, 0.5444, 0.8936], ["O", 0.1341, 0.5602, 0.9759], ["O", 0.3924, 0.2232, 0.9404], ["O", 0.9062, 0.2926, 0.9645], ["O", 0.2782, 0.1209, 0.701], ["O", 0.9001, 0.8395, 0.4205], ["O", 0.1146, 0.1332, 0.9677], ["O", 0.3067, 0.624, 0.597], ["O", 0.5586, 0.9359, 0.8426], ["Ba", 0.6099, 0.7965, 0.7845], ["O", 0.8071, 0.8165, 0.808], ["O", 0.0466, 0.5092, 0.6565], ["O", 0.3769, 0.8511, 0.4191], ["O", 0.9655, 0.688, 0.9529], ["O", 0.0447, 0.6755, 0.5862], ["O", 0.1932, 0.8625, 0.5476], ["O", 0.3216, 0.6483, 0.7041], ["O", 0.0856, 0.3252, 0.9182], ["Ba", 0.4211, 0.421, 0.6142], ["Y", 0.0008, 0.5928, 0.5318], ["Y", 0.9696, 0.2143, 0.8387], ["Ba", 0.1098, 0.6641, 0.7041], ["Ba", 0.6394, 0.2731, 0.6519], ["Y", 0.5042, 0.8015, 0.4602], ["O", 0.748, 0.8616, 0.6465], ["O", 0.2321, 0.5287, 0.8354], ["Ba", 0.5857, 0.5289, 0.4958], ["Y", 0.1214, 0.4142, 0.8662], ["O", 0.8317, 0.0248, 0.9492], ["O", 0.2572, 0.3865, 0.76], ["Y", 0.6936, 0.026, 0.4757], ["Y", 0.1373, 0.5208, 0.6051], ["Y", 0.0248, 0.7363, 0.452], ["O", 0.6363, 0.0637, 0.5298], ["O", 0.4512, 0.363, 0.6817], ["O", 0.5069, 0.0072, 0.4526], ["O", 0.4695, 0.4599, 0.8147], ["Ba", 0.9048, 0.013, 0.653], ["O", 0.4616, 0.9618, 0.7601], ["Ba", 0.9343, 0.8984, 0.7624], ["O", 0.0106, 0.3247, 0.7283], ["O", 0.4136, 0.1875, 0.7985], ["Y", 0.3263, 0.3394, 0.8152]]}, "definitions": "The barrier for holes is the channel's valence edge less the insulator's, and that for electrons is the insulator's conduction edge less the channel's. By our own rule, the glass's valence edge passes over one filled level for every 20 anions, which in oxides usually puts it 0.2 to 0.7 eV under the highest, and with nitrogen can put it further. Its conduction edge passes over up to as many empty levels that are spread over fewer than ten atoms.", "run_times": ["r²SCAN and HSE06 on the channel's crystal in our DFT code (8 atoms): 28 s on 16 vCPUs (AMD EPYC).", "melt, quench and vibrations of the glass with PET-MAD, 6 runs (90 atoms): 1,698 to 1,797 s each on 4 vCPUs (AMD EPYC).", "r²SCAN relaxation of the glass in our DFT code, 6 runs (90 atoms): 256 to 792 s each on 16 vCPUs (AMD EPYC, Intel Xeon).", "levels of the glass in our DFT code, once with HSE06 and twice with dielectric-dependent PBE0, 6 runs (90 atoms): 210 to 489 s each on 16 vCPUs (AMD EPYC).", "melt and quench of the insulator on the channel with PET-MAD, 10 runs (226 atoms): 480 to 1,167 s each on 16 vCPUs (AMD EPYC, Intel Xeon).", "r²SCAN relaxation of the stack in our DFT code, 10 runs (226 atoms): 223 to 738 s each on 16 vCPUs (AMD EPYC, Intel Xeon)."]}